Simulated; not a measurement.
{"formula": "KPF6", "space_group": "Fm-3m", "property": "relaxed structure and formation energy", "method": {"name": "r²SCAN", "program": "dft", "known_error": "On oxides and halides in our tests, it missed measured formation enthalpies by 0.07 eV per atom and volumes by 1% on average. Its competing phases and elements may have used any of our builds. Put on one zero, their energies agreed within 0.13 meV per atom in nine of ten, but about one magnetic run in fifty ended in another state."}, "notes": ["A learned potential took the relaxation's first steps, and DFT finished it. No distortion of lower symmetry was looked for, except any that an order of spins or orbitals brings, so the crystal may be unstable against one.", "The hull is built from a list of measured and predicted phases of these elements, in the same method. Most of those were relaxed by a learned potential and then loosely by DFT, which in a few left the potential's cell as it was.", "The formation energy is relative to bcc K, black P (measured enthalpies usually start from red P or else from white P, which lies higher) and F₂ molecules.", "The gap of a halide in r²SCAN is typically 25 to 35% too narrow, by our tests."], "structure": {"cell": {"a": 8.5}, "sites": [["K", "4a", 0, 0, 0], ["P", "4b", 0.5, 0.5, 0.5], ["F", "24e", 0.3099, 0, 0]], "relaxed_in": "r²SCAN", "before_relaxation": {"source": "a calculated one from the Alexandria database", "space_group": "Fm-3m", "cell": {"a": 8.565}, "sites": [["K", "4a", 0, 0, 0], ["P", "4b", 0.5, 0.5, 0.5], ["F", "24e", 0.3089, 0, 0]]}}, "values": {"formation_energy_eV_per_atom": -2.99, "energy_above_hull_meV_per_atom": 32, "cohesive_energy_eV_per_atom": 4.18, "band_gap_eV": 8.27, "gap_is_direct": true, "least_direct_gap_eV": 8.27, "density_g_per_cm3": 1.99, "volume_Å3_per_atom": 19.19, "magnetic_order": "none", "dimensions_of_bonding": 3, "is_polar": false, "nearest_neighbours_Å": {"P–F": 1.62, "K–F": 2.63}, "neighbours": {"K": "6 F at 2.63 Å [KF₆ octahedron]", "P": "6 F at 1.62 Å", "F": "1 P at 1.62 Å and 1 K at 2.63 Å"}, "lowest_mixture_of_other_formulas": [{"formula": "PF5", "space_group": "P6_3/mmc", "share_of_atoms": 0.75, "formation_energy_eV_per_atom": -2.794, "structure_is_from": "the Materials Project"}, {"formula": "KF", "space_group": "Fm-3m", "share_of_atoms": 0.25, "formation_energy_eV_per_atom": -2.929, "structure_is_from": "the Materials Project"}], "energy_above_that_mixture_meV_per_atom": -163}, "measured": ["Measured on KPF6 (phase not stated): density 2.55 g/cm³ (298 K).", "Measured on KPF6 (phase not stated): density 2.591 g/cm³.", "Measured on KPF6 (phase not stated): formation enthalpy -2337 kJ/mol.", "Measured on KPF6 (Pa-3): volume 14.32 Å³/atom (diffraction)."], "notes_on_the_results": {"notes": ["The crystal lies 32 meV per atom above another structure of this formula, one from the Materials Project in space group R-3. That structure has a formation energy of −3.022 eV per atom and 13.0 Å³ per atom, and is listed with 8 atoms in its primitive cell. On its own mesh of k-points, that structure's gap is 8.6 eV in r²SCAN. The Materials Project or the COD lists a sample in that space group.", "No moments survive from a start with parallel spins.", "The band gap is direct, at Γ."]}, "run_times": {"relaxation_and_ground_state": ["The learned potential PET-MAD, first guess at the structure, which DFT may not use (8 atoms): 10 s on 4 vCPUs (AMD EPYC).", "r²SCAN single point, 2 runs (8 atoms): 6 s (6×6×6 k-mesh) and 11 s (4×4×4 k-mesh, spin-polarised) on 4 vCPUs (Intel Xeon).", "r²SCAN relaxation (8 atoms, 4×4×4 k-mesh, 5 steps): 7 s on 4 vCPUs (Intel Xeon).", "r²SCAN single point with band energies, 2 runs (8 atoms, 4×4×4 k-mesh): 7 s (bands at 2 k-points) and 8 s (bands at 32 k-points) on 4 vCPUs (Intel Xeon).", "Together these used 3.3 vCPU-minutes."]}}